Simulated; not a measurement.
{"formula": "GeTe", "space_group": "R3m", "property": "a dopant's or impurity's charge states, levels and formation energy", "of": {"defect": "interstitial Ni"}, "series": ["Guests between the atoms in GeTe (R3m)", "Ni between the atoms in different crystals"], "results": {"r²SCAN+rVV10": {"method": {"name": "r²SCAN+rVV10 supercell at one k-point, searched from several starting structures in PBEsol, corrected for its size, and set against HSE06's band edges, with the energies of the states that are stable or nearly so from a larger supercell of 100 atoms at four k-points", "program": "VASP 6.6.1 for the supercells and the alignment of the band edges, and our DFT code for the host's permittivities, gap in HSE06 and competing phases, with our own scripts for the search, the relaxations and the size correction", "known_error": "As it's run here, against 10 measured levels of interstitials (all in Si or Ge), this method was 0.08 eV off on average, or 7% of the gap (18% at worst), where guessing mid-gap is 27% off. Any that it didn't find in the gap (2) count as at its edge. That passed our mark. For impurities of all sorts it missed our pass mark in Ge, since it lacked over a fifth of the levels and it often mistook the change from one guest to another: 29 levels were 24% of the gap off on average, and mostly too high. The tests of the method as it's run here weren't blind: the calculation, and our rules for which values count, were refined after results on those cases had been seen, though nothing was fitted to them. Formation energies were checked only for 8 interstitial 3d metals in Si, and were 0.43 eV (16%) from measured ones on average, and mostly too low.", "formation_energies": "They are VASP's, all raised by 0.02 eV, which is our DFT code's difference from it on single points at a charge of 0, each with its own elements. That is because VASP's PAW files here are lighter."}, "values": {"host_band_gap_in_HSE06_eV": 0.72, "stable_charges": [0], "transition_levels": [], "formation_energy_with_fermi_level_at_valence_band_top_eV": {"+3": 2.08, "+2": 1.67, "+1": 1.38, "0": 1.25, "-1": 2.21, "-2": 3.06}, "formation_energy_with_fermi_level_in_mid_gap_eV": 1.25, "growth_for_these_energies": {"favours_the_defect": "most", "chemical_potentials_from_elements_at_0_K_eV": {"Ni": -0.57}, "in_equilibrium_with": ["solid NiTe₂ from the Materials Project", "solid NiGe from the Materials Project"]}}, "bader_charges": {"method": "Bader's partition of r²SCAN+rVV10's density in our DFT code, on VASP's structures and spins, in units of e. They are usually much smaller than formal charges.", "by_the_cell's_charge": {"0": {"guest": -0.09, "nearest_neighbours": [{"element": "Ge", "count": 4, "mean_charge": 0.35, "in_the_perfect_crystal": 0.39}, {"element": "Te", "count": 3, "mean_charge": -0.33, "in_the_perfect_crystal": -0.39}]}}}, "second_code": {"method": "Our DFT code repeated the stable states in r²SCAN+rVV10 as single points on VASP's structures and spins, with its own PAW files and its own energies of the elements. It then searched each for a lower electronic state, with the spin free and the atoms held. The structures, the band edges, any change in a larger supercell and any hydrogen-like estimate are taken from the first calculation, so those aren't checked.", "formation_energy_from_the_elements_in_mid_gap": {"VASP_eV": 0.67, "dft_eV": 0.69, "difference_as_percent": 3.1}, "search_by_charge": {"0": "It found no state more than 0.05 eV lower."}}}, "HSE06": {"method": {"name": "HSE06 supercell at one k-point, with the atoms relaxed from where r²SCAN+rVV10 left them after a search in PBEsol, and also from where the other hybrid did, and corrected for its size, with r²SCAN+rVV10's changes of energy in a larger supercell of 100 atoms at four k-points", "program": "Our DFT code, after the semilocal runs in VASP 6.6.1, with our own scripts for the search, the relaxations and the size correction", "known_error": "As it's run here, against 9 measured levels of interstitials (all in Si or Ge), this method was 0.13 eV off on average, or 12% of the gap (28% at worst), where guessing mid-gap is 26% off. Any that it didn't find in the gap (2) count as at its edge. That missed our pass mark, since it lacked over a fifth of the levels. It gave no value for 1 more. For impurities of all sorts it missed our pass mark in Ge, since it lacked over a fifth of the levels and it often mistook the change from one guest to another: 30 levels were 24% of the gap off on average, and mostly too high. The tests of the method as it's run here weren't blind: the calculation, and our rules for which values count, were refined after results on those cases had been seen, though nothing was fitted to them."}, "values": {"host_band_gap_eV": 0.72, "stable_charges": [1, 0], "transition_levels": [{"charges": "+1/0", "above_valence_band_eV": 0.21, "below_conduction_band_eV": 0.51}], "capture_of_a_carrier": {"check_of_the_relaxation_energy": {"method": "r²SCAN+rVV10 in VASP, on its own structures, corrected for each cell's size", "in_the_first_supercell_at_one_k_point_eV": 0.23, "in_100_atoms_with_four_k_points_eV": 0.15, "note": "If the defect's level is nearly degenerate, those four can hide a real Jahn–Teller distortion, and that cell's value may itself be too low."}, "doubt": "In r²SCAN+rVV10 a larger supercell with four k-points makes the relaxation energy 35% lower. If the defect's level is nearly degenerate, those four can hide a real Jahn–Teller distortion, and that cell's value may itself be too low. Neither cell's value is known to be right. This capture's own is the first cell's, so it and the distance, Huang–Rhys factor, barrier and emission that go with it can't be trusted. The zero-phonon line doesn't depend on it.", "charge_before": 1, "captures": "electron", "zero_phonon_line_eV": 0.51, "relaxation_energy_eV": 0.41, "mean_phonon_energy_meV": null, "huang_rhys_factor": null, "classical_barrier_to_nonradiative_capture_eV": null, "emission_peak_if_radiative_eV": null, "emission_width_at_300_K_eV": null}}}, "DD-RSH-CAM": {"method": {"name": "DD-RSH-CAM supercell at one k-point, with the atoms relaxed from where r²SCAN+rVV10 left them after a search in PBEsol, and also from where the other hybrid did, and corrected for its size, with r²SCAN+rVV10's changes of energy in a larger supercell of 100 atoms at four k-points", "program": "Our DFT code, after the semilocal runs in VASP 6.6.1, with our own scripts for the search, the relaxations and the size correction", "known_error": "As it's run here, against 9 measured levels of interstitials (all in Si or Ge), this method was 0.23 eV off on average, or 20% of the gap (54% at worst), and mostly too high, where guessing mid-gap is 26% off. Any that it didn't find in the gap (2) count as at its edge. That missed our pass mark, since it lacked over a fifth of the levels. It gave no value for 1 more. For impurities of all sorts it missed our pass mark in Ge, since it lacked over a fifth of the levels and it often mistook the change from one guest to another: 30 levels were 23% of the gap off on average, and mostly too high. The tests of the method as it's run here weren't blind: the calculation, and our rules for which values count, were refined after results on those cases had been seen, though nothing was fitted to them."}, "values": {"host_band_gap_eV": 0.54, "stable_charges": [2, 1, 0], "further_charges_may_be_stable": true, "transition_levels": [{"charges": "+2/+1", "above_valence_band_eV": 0.18, "below_conduction_band_eV": 0.36}, {"charges": "+1/0", "above_valence_band_eV": null, "below_conduction_band_eV": null}], "capture_of_a_carrier": {"charge_before": 2, "captures": "electron", "zero_phonon_line_eV": 0.36, "relaxation_energy_eV": 0.16, "mean_phonon_energy_meV": 16, "huang_rhys_factor": 9.9, "classical_barrier_to_nonradiative_capture_eV": 0.06, "emission_peak_if_radiative_eV": null, "emission_width_at_300_K_eV": null}}}}, "agreement": "The functionals r²SCAN+rVV10, HSE06 and DD-RSH-CAM disagree on whether this defect can turn positive (a donor level): in r²SCAN+rVV10 it is stable at a charge of 0; in HSE06 at +1 and 0; in DD-RSH-CAM at +2, +1 and 0. A level counts here however deep it is, and needn't dope the crystal. Further charges may be stable in DD-RSH-CAM. No level has a value in two of them. Levels that aren't settled in DD-RSH-CAM are left out of this comparison, and may differ more. These results aren't independent: the hybrids start from r²SCAN+rVV10's structures and spins, or from each other's, and try no other charge, and r²SCAN+rVV10 takes HSE06's band edges.", "formation_energy_from_the_elements_in_mid_gap": {"about": "The guest comes from its element at 0 K, and any atom that it replaces returns to its own, so no compound limits their chemical potentials. The Fermi level is in the middle of HSE06's gap, and each method has its own lowest charge there. The elements have r²SCAN's structures and magnetic orders in each method, but for weak moments and moves worth under 0.05 eV, and any change that r²SCAN found in a larger supercell is added in each. Unless it's noted otherwise, the r²SCAN and rev-vdW-DF2 values are VASP's, shifted by our DFT code's difference from it on single points in r²SCAN. The HSE06 value comes from the same code and supercells as its levels, with no dispersion forces. The rev-vdW-DF2 value comes from single points in VASP on r²SCAN's structures and spins, at each charge within 0.5 eV of the lowest in r²SCAN. HSE06's and rev-vdW-DF2's formation energies haven't been checked against measurements. HSE06's value rests on elemental Ni, and a hybrid is poorly suited to a magnetic metal.", "r²SCAN+rVV10": {"program": "VASP, shifted towards our DFT code", "charge": 0, "energy_eV": 0.69}, "HSE06": {"program": "our DFT code", "charge": 0, "energy_eV": 0.56, "by_charge_with_fermi_level_at_valence_band_top_eV": {"+1": 0.35, "0": 0.56}}, "rev-vdW-DF2": {"program": "VASP, shifted towards our DFT code", "charge": 0, "energy_eV": 0.63}, "agreement": {"on_the_sign": "they agree", "spread_eV": 0.13, "spread_as_percent_of_the_mean_size": 21}}, "explaining_quantities": {"about": "These are for the first supercell, and the charges that came out stable, except those whose energy is only an estimate. Each functional relaxes from the last one's structure, and stops once it's predicted to gain under 8 meV more (16 in r²SCAN, after its first step), so distances may be a few hundredths of an Å off its own minimum, or still the last one's. One k-point can split bonds that should be equal, by as much as 6% for a soft centre in a narrow gap, and so a splitting of that size doesn't show a real distortion. A guest's move off its site may be false too. Orbitals are Kohn–Sham ones at the supercell's one k-point, which misses the band edges, and count from that functional's own valence-band top with no correction for the cell's charge, so they aren't transition levels. The nearest atoms needn't all be bonded.", "host_band_edges_on_r²SCAN+rVV10's_structure_with_the_mean_potentials_aligned": {"r²SCAN+rVV10": {"valence_band_top_eV": 0.0, "conduction_band_bottom_eV": 0.52}, "HSE06": {"valence_band_top_eV": -0.11, "conduction_band_bottom_eV": 0.61}}, "host_static_permittivity_in_r²SCAN_principal_values": [39.2, 105.8, 105.8], "r²SCAN+rVV10": {"moments_and_shares": "within VASP's atomic spheres", "by_charge": {"0": {"nearest_atoms_Å": {"Ge": [2.32, 2.6, 2.73, 2.77], "Te": [2.49, 2.5, 2.61]}, "largest_move_of_a_host_atom_Å": 0.17, "the_cell's_moment_μB": 0, "highest_filled_orbital": {"eV": -0.34, "percent_on_the_guest": 24}, "lowest_empty_orbital": {"eV": 0.78, "percent_on_the_guest": 4}}}}, "HSE06": {"moments_and_shares": "Hirshfeld's and Voronoi's, in our DFT code", "by_charge": {"+1": {"nearest_atoms_Å": {"Ge": [2.56, 2.73, 2.74, 2.94], "Te": [2.58, 2.66, 2.67, 2.89]}, "largest_move_of_a_host_atom_Å": 0.22, "the_cell's_moment_μB": 1, "moment_on_the_guest_μB": 0.85, "highest_filled_orbital": {"eV": -0.48, "percent_on_the_guest": 2}, "lowest_empty_orbital": {"eV": 0.89, "percent_on_the_guest": 17}}, "0": {"nearest_atoms_Å": {"Ge": [2.32, 2.6, 2.72, 2.75], "Te": [2.49, 2.5, 2.6]}, "largest_move_of_a_host_atom_Å": 0.17, "the_cell's_moment_μB": 0, "highest_filled_orbital": {"eV": -0.42, "percent_on_the_guest": 11}, "lowest_empty_orbital": {"eV": 1.06, "percent_on_the_guest": 3}}}}, "DD-RSH-CAM": {"moments_and_shares": "Hirshfeld's and Voronoi's, in our DFT code", "by_charge": {"+2": {"nearest_atoms_Å": {"Te": [2.68, 2.74, 2.74, 2.81], "Ge": [2.73, 2.82, 2.91, 2.95]}, "largest_move_of_a_host_atom_Å": 0.35, "the_cell's_moment_μB": 2, "moment_on_the_guest_μB": 1.74, "highest_filled_orbital": {"eV": -0.49, "percent_on_the_guest": 1}, "lowest_empty_orbital": {"eV": 0.66, "percent_on_the_guest": 9}}, "+1": {"nearest_atoms_Å": {"Te": [2.62, 2.68, 2.75, 2.84], "Ge": [2.68, 2.74, 2.81, 2.89]}, "largest_move_of_a_host_atom_Å": 0.23, "the_cell's_moment_μB": 1, "moment_on_the_guest_μB": 1.0, "highest_filled_orbital": {"eV": -0.44, "percent_on_the_guest": 3}, "lowest_empty_orbital": {"eV": 0.79, "percent_on_the_guest": 3}}}}}, "structure": {"host": {"relaxed_in": "r²SCAN+rVV10", "relaxed_by": "our DFT code", "cell": {"a": 4.171, "c": 10.808}, "sites": [["Ge", "3a", 0, 0, 0], ["Te", "3a", 0, 0, 0.4678]], "starting_structure": "a calculated one from the Materials Project"}, "defect_in_r²SCAN+rVV10": {"supercell_vectors_Å": [[0.0, 0.0, -10.808], [10.428, 6.021, -3.603], [0.0, -12.042, -3.603]], "the_16_nearest_atoms_from_the_guest_by_charge_Å": {"0": [["Ge", 0.15, 0.06, 2.31], ["Te", -2.08, 1.36, 0.13], ["Te", 0.15, -2.5, 0.11], ["Ge", -1.9, -1.11, -1.38], ["Te", 2.27, 1.28, 0.07], ["Ge", 0.08, 2.33, -1.42], ["Ge", 2.08, -1.13, -1.43], ["Te", 0.13, 0.05, -3.58], ["Te", -1.96, -1.15, 3.68], ["Te", 0.15, 2.5, 3.69], ["Te", 2.26, -1.15, 3.7], ["Ge", -4.05, 0.04, 2.15], ["Ge", -1.97, -3.55, 2.15], ["Te", -4.04, -2.35, 0.11], ["Ge", -1.97, 3.66, 2.17], ["Ge", 2.19, -3.57, 2.17]]}}}, "notes": {"on all the methods": ["Charges from +4 to −2 were calculated, in a supercell of 50 atoms whose images lie 10.8 Å apart. There, at one mean-value k-point, away from Γ, VASP relaxed 107 defect structures with PBEsol, and then, with r²SCAN+rVV10, the best at each charge that the defect held. A relaxation stops, often at its first step in the second functional, once it is predicted to gain under 4 meV more in the first or 8 meV in the second (16 after its first step), and that gain is counted. One that runs out of steps may have up to 50 meV left. The size correction (after Kumagai and Oba) uses a static permittivity of 39 to 106 by axis. Of the structures in PBEsol, 60 began from random places, at charges of +2, +1, 0, −1 and −2, and eight of these came to no usable end. Where PBEsol left other forms near the best there, the lowest few were relaxed in r²SCAN+rVV10 too. Last, four in PBEsol began from the best structure of a nearby charge. That stage, with its finds carried to nearby charges, lowered the first supercell's own state by 0.09 eV at +1 and 0.06 eV at 0. Since the first supercell's size can decide between close structures, one more of them, at a charge of 0, was relaxed in r²SCAN+rVV10 in a larger one too. No clearly lower state came of that.", "Only its likeliest places and some random ones were calculated, so a lower one may have been missed.", "A guest that takes a host atom's site, and leaves that atom between the others, can count as this defect too, but the search often misses such forms. The values aren't compared with those of the two as separate defects, which may cost less.", "Only the nearest neighbours are listed, so longer bonds may be left out.", "Every value leaves out spin–orbit coupling, which in r²SCAN+rVV10 narrows the host's gap by 0.10 eV (20%).", "The host was relaxed with its symmetry kept. On a coarser k-mesh that both codes took, VASP's gap with the supercell's PAW files differs from our DFT code's in HSE06 by −0.020 eV (−2.7%), and in DD-RSH-CAM by +0.030 eV (+5.5%).", "DD-RSH-CAM's share of exact exchange comes from the electronic permittivity in r²SCAN, and wasn't made self-consistent. Fitted to the screening in the random-phase approximation on r²SCAN's bands, its inverse range is 1.21 Å⁻¹.", "The search can still miss a lower structure. In 91 settled defects of a random sample, twelve further random starting structures at each charge that they held lowered the least energy at some Fermi level by over 0.1 eV in 11, in r²SCAN's first supercell. The median of those falls was 0.4 eV (17% of the gap), and the largest 1.9 eV. Counting unstable charges too, 27 of 424 states fell by over 0.1 eV. This record's values include no such further random structures.", "At a charge of +1 and 0, the stage with random starts replaced the search's earlier state, for a gain of under 0.5 eV. That earlier state may not have gone on to any larger supercell or hybrid, where it could be the lower. ", "To scale any error here, 0.1 eV is 14% of this crystal's gap in HSE06. The tests and other runs of ours that the methods' notes cite mostly used earlier builds of the programs."], "on r²SCAN+rVV10": ["Aligned by the mean electrostatic potential, HSE06's valence-band top lies 0.11 eV below r²SCAN+rVV10's, and its conduction-band bottom 0.09 eV above r²SCAN+rVV10's, whose gap is 0.52 eV with the supercell's settings. Unless it is said below, a deep level stays put while those edges move, so its depth changes by that edge's shift.", "With r²SCAN+rVV10, VASP also relaxed the states that are stable or nearly so in a larger supercell, of 100 atoms whose images lie 14.0 Å apart, and corrected them likewise. That changed their energies by −0.06 eV at +1, +0.07 eV at 0, +0.20 eV at −1 and +0.32 eV at −2. In that cell they and the perfect crystal were last relaxed with four k-points in place of one, which by itself changed their energies by up to 0.07 eV, except that a state with a trapped or a widely spread carrier kept one, and takes that change from a state without it. One k-point had distorted the perfect crystal there, by 0.06 Å (root mean square), which the four undid. The first supercell keeps such a distortion, of 0.04 Å in r²SCAN+rVV10, so its structures are less sure. The results include those changes, while the structures are the first cell's. Any other charge takes the change of the nearest one that was repeated. Counting from the valence-band top, the first cell alone gave no level in the gap.", "The defect is neutral at every Fermi level, with no level in the gap. No positive state was found to be stable in the gap (though the crossing (+1/0) lies only 0.13 eV inside the valence band). No negative state was found to be stable in the gap (though the crossing (0/−1) lies only 0.23 eV inside the conduction band).", "At a charge of 0, it has 4 Ge at 2.32 to 2.77 Å and 3 Te at 2.49 to 2.61 Å.", "From its element at 0 K, whatever else that would form, it costs 0.57 eV less.", "Where Ni has a partly filled d or f shell, its levels are less sure, since r²SCAN misplaces such a shell.", "With the Fermi level at the valence-band top, the formation energy is 2.97 eV at a charge of +4. By these runs that charge is never stable, and in a larger cell the defect may not keep it.", "At a charge of +3, −1 and −2, where it isn't stable, the last carriers may be the band's own, which only so small a cell holds near the defect.", "The chemical potentials rest on energies at 0 K in r²SCAN+rVV10, by our DFT code, of the elements, the host and any competing phases, each relaxed within its symmetry and searched for lower magnetic states in small cells. Those phases were picked from lists of known and predicted crystals by earlier calculations and learned potentials' estimates, so one may have been missed. Unmeasured cells that seem to be only the host with a little of the guest weren't counted."], "on HSE06": ["Our DFT code then relaxed the perfect cell and ten of the defect's structures in HSE06, on the same lattice but without dispersion forces. The perfect cell's atoms moved by up to 0.01 Å, which gained 0.01 eV, and the defect's structures were given the same moves beforehand. The valence-band top and the gap of 0.72 eV are HSE06's by our DFT code for the crystal's own cell, whose atoms were relaxed likewise, but on a k-mesh and with its symmetry kept. That hardly changed the gap.", "At each structure's end our DFT code searched for a lower electronic state, with the net spin free. The atoms were held in that search, so it can miss a state that is lower only once they have moved. For the states that count it found none more than 0.03 eV lower.", "At a charge of +2 the defect was also relaxed from the structure and spin that it has in DD-RSH-CAM, which gave no clearly lower state that it holds tightly.", "With r²SCAN+rVV10, VASP also relaxed the states that are stable or nearly so in a larger supercell, of 100 atoms whose images lie 14.0 Å apart, and corrected them likewise. That changed their energies by −0.06 eV at +1, +0.07 eV at 0, +0.20 eV at −1 and +0.32 eV at −2. In that cell they and the perfect crystal were last relaxed with four k-points in place of one, which by itself changed their energies by up to 0.07 eV, except that a state with a trapped or a widely spread carrier kept one, and takes that change from a state without it. One k-point had distorted the perfect crystal there, by 0.06 Å (root mean square), which the four undid. The first supercell keeps such a distortion, of 0.04 Å in r²SCAN+rVV10, so its structures are less sure. HSE06 wasn't run in that cell, and its energies at those charges are given the same changes. Any other charge takes the change of the nearest one that was repeated.", "As the Fermi level rises through the gap, the defect's charge goes from +1 to 0. (+1/0) lies 0.21 eV above the valence-band top and 0.51 eV below the conduction-band bottom. No negative state was found to be stable in the gap (though the crossing (0/−1) lies only 0.22 eV inside the conduction band).", "Counting from the valence-band top, the study from r²SCAN+rVV10's energies, in the same gap, has no level in the gap.", "At a charge of +1, with one unpaired electron and 82% of the atoms' spin on one Ni, it has 4 Ge at 2.56 to 2.94 Å and 4 Te at 2.58 to 2.89 Å. At a charge of 0, it has 4 Ge at 2.32 to 2.75 Å and 3 Te at 2.49 to 2.60 Å.", "In HSE06 some of the charge is in a band at a charge of +4 and +3, so those are left out.", "The defect's own relaxation in HSE06 gained 0.05 eV at +2, 0.18 eV at +1, 0.01 eV at 0, 0.01 eV at −1 and 0.04 eV at −2.", "At a charge of +1 the defect can capture an electron from the conduction-band bottom, which frees 0.51 eV. The atoms then rearrange, by 18.6 amu^½ Å in mass-weighted distance, and give 0.41 eV to phonons. Of that relaxation, 0.03 eV is the correction for the cell's size, mostly for the ions' polarisation beyond it. The motion and its forces are only those within the cell. An atom moves by 1.5 Å or more, even to the nearest copy of the final structure. Any error in HSE06's gap passes into these energies. So this capture's relaxation probably includes a step from one well to another, which one pair of parabolas doesn't describe, and no phonon energy, Huang–Rhys factor, barrier or width is given. This isn't the light of a transition within Ni's own d or f shells, which wasn't calculated. This hybrid's light, as it's calculated here, wasn't checked against measurement. In r²SCAN+rVV10 a larger supercell with four k-points makes the relaxation energy 35% lower. If the defect's level is nearly degenerate, those four can hide a real Jahn–Teller distortion, and that cell's value may itself be too low. Neither cell's value is known to be right. This capture's own is the first cell's, so it and the distance, Huang–Rhys factor, barrier and emission that go with it can't be trusted. The zero-phonon line doesn't depend on it.", "Where Ni has a partly filled d or f shell, its levels are less sure, since its starting structures and spins come from semilocal functionals, and a hybrid too can misplace such a shell."], "on DD-RSH-CAM": ["Our DFT code then relaxed the perfect cell and eleven of the defect's structures in DD-RSH-CAM, on the same lattice but without dispersion forces. The perfect cell's atoms moved by up to 0.01 Å, which gained 0.01 eV, and the defect's structures were given the same moves beforehand. The valence-band top and the gap of 0.54 eV are DD-RSH-CAM's by our DFT code for the crystal's own cell, whose atoms were relaxed likewise, but on a k-mesh and with its symmetry kept. That narrowed the gap by 0.01 eV. DD-RSH-CAM's share of exact exchange falls from 100% at short range to 3% at long range, which is the inverse of the crystal's electronic permittivity, and is half way between at 0.4 Å.", "At each structure's end our DFT code searched for a lower electronic state, with the net spin free. The atoms were held in that search, so it can miss a state that is lower only once they have moved. At a charge of 0 the state that counts is that search's, with opposed moments and no net spin, and lies 0.67 eV below the state with no net spin from which the search began, which is part of its gain on relaxing.", "At a charge of 0 the defect was also relaxed from the structure and spin that it has in HSE06, which gave no clearly lower state that it holds tightly. At a charge of −2 the defect was also relaxed from the structure and spin that it has in HSE06, which gave no clearly lower state that it holds tightly.", "With r²SCAN+rVV10, VASP also relaxed the states that are stable or nearly so in a larger supercell, of 100 atoms whose images lie 14.0 Å apart, and corrected them likewise. That changed their energies by −0.06 eV at +1, +0.07 eV at 0, +0.20 eV at −1 and +0.32 eV at −2. In that cell they and the perfect crystal were last relaxed with four k-points in place of one, which by itself changed their energies by up to 0.07 eV, except that a state with a trapped or a widely spread carrier kept one, and takes that change from a state without it. One k-point had distorted the perfect crystal there, by 0.06 Å (root mean square), which the four undid. The first supercell keeps such a distortion, of 0.04 Å in r²SCAN+rVV10, so its structures are less sure. DD-RSH-CAM wasn't run in that cell, and its energies at those charges are given the same changes. Any other charge takes the change of the nearest one that was repeated.", "As the Fermi level rises through the gap, the defect's charge goes from +2 to +1, then 0. (+2/+1) lies 0.18 eV above the valence-band top and 0.36 eV below the conduction-band bottom. (+1/0) isn't settled: at a charge of 0, a further electron may well be held like the one before it, but this method can't show by how much. It isn't known whether the defect can turn negative.", "Counting from the valence-band top, the study from r²SCAN+rVV10's energies, in HSE06's gap of 0.7 eV, has no level in the gap.", "At a charge of +2, with two unpaired electrons and 87% of the atoms' spin on one Ni, it has 4 Te at 2.68 to 2.81 Å and 4 Ge at 2.73 to 2.95 Å. At a charge of +1, with one unpaired electron and 91% of the atoms' spin on one Ni, it has 4 Te at 2.62 to 2.84 Å and 4 Ge at 2.68 to 2.89 Å.", "At a charge of 0 it can rearrange, but the best such structure that was found misses being stable by 0.30 eV where it comes nearest: it has 4 Ge at 2.56 to 2.83 Å and 3 Te at 2.59 to 2.63 Å.", "In DD-RSH-CAM some of the charge is in a band at a charge of +4 and +3, so those are left out.", "The defect's own relaxation in DD-RSH-CAM gained 0.38 eV at +2, 0.28 eV at +1, 0.68 eV at 0, 0.41 eV at −1 and 0.45 eV at −2.", "At a charge of +2 the defect can capture an electron from the conduction-band bottom, which frees 0.36 eV. The atoms then move, by 2.4 amu^½ Å in mass-weighted distance, and give 0.16 eV to phonons, so the emission peaks at 0.20 eV. Of that relaxation, 0.05 eV is the correction for the cell's size, mostly for the ions' polarisation beyond it. The motion and its forces are only those within the cell. By the forces that set off that motion, the phonons' mean energy is 16 meV, and so the Huang–Rhys factor is 9.9. That makes the band 0.12 eV wide at half its height in the cold, and 0.22 eV at 300 K. The two states' parabolas cross 0.06 eV up, which is the classical barrier to capture without light. Any error in DD-RSH-CAM's gap passes into these energies. Stiff modes rule the phonons' mean energy, so the Huang–Rhys factor is a lower bound. This isn't the light of a transition within Ni's own d or f shells, which wasn't calculated. By these energies so much of what the capture frees goes to phonons that it would hardly give light, so its peak and width are only for information. This hybrid's light, as it's calculated here, wasn't checked against measurement. This capture's relaxation rests on one k-point in the first supercell, and has no usable check on more. ", "Where Ni has a partly filled d or f shell, its levels are less sure, since its starting structures and spins come from semilocal functionals, and a hybrid too can misplace such a shell. That near the valence-band top, and at so high a charge, (+2/+1) may not lie in the gap at all, given the error of the correction for the cell's size.", "These further numbers aren't settled. By DD-RSH-CAM's own states, at +4, +3, +2, +1, 0, −1 and −2, (+1/0) lies 0.30 eV inside the conduction band. The energy of so spread an electron depends on the cell. At its one k-point, the perfect crystal's lowest empty level lies 0.37 eV above the conduction-band bottom, and the electron gains up to 0.05 eV by exchange with itself."]}, "run_times": ["HSE06 single point, with a search for lower states, in our DFT code, 2 runs (50 to 51 atoms): 231 to 280 s each on 8 vCPUs (Intel Xeon).", "HSE06 relaxation, with a search for lower states, in our DFT code, 12 runs (50 to 51 atoms): 159 to 2,417 s each on 8 vCPUs (AMD EPYC, Intel Xeon).", "HSE06 band edges of the host in our DFT code, 2 runs (2 atoms): 7 to 10 s each on 16 vCPUs (AMD EPYC).", "HSE06 relaxation of the host's own cell in our DFT code (2 atoms): 12 s on 8 vCPUs (AMD EPYC).", "DD-RSH-CAM single point, with a search for lower states, in our DFT code, 2 runs (50 to 51 atoms): 246 to 1,676 s each on 8 vCPUs (AMD EPYC).", "DD-RSH-CAM relaxation, with a search for lower states, in our DFT code, 14 runs (50 to 51 atoms): 235 to 8,826 s each on 8 vCPUs (AMD EPYC, Intel Xeon).", "DD-RSH-CAM band edges of the host in our DFT code, 2 runs (2 atoms): 10 to 13 s each on 16 vCPUs (AMD EPYC).", "DD-RSH-CAM relaxation of the host's own cell in our DFT code (2 atoms): 9 s on 8 vCPUs (AMD EPYC).", "HSE06 single point of a reference in our DFT code (1 atoms): 94 s on 8 vCPUs (AMD EPYC).", "r²SCAN+rVV10 single point, with a search for lower states, in our DFT code, 2 runs (50 to 51 atoms): 63 to 124 s each on 8 vCPUs (AMD EPYC).", "r²SCAN+rVV10 single point of a reference in our DFT code (1 atoms): 5 s on 8 vCPUs (AMD EPYC)."]}